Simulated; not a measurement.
{"formula": "PaCr2B6", "space_group": "Immm", "property": "plasma frequency and Fermi velocity", "method": {"name": "r²SCAN", "program": "The DFT code and BoltzTraP2 26.3.1", "known_error": "In our tests on 28 metals, its plasma frequencies missed the measured ones by 13% in the median and were mostly too high, most of all in the magnets Fe and FeSn, at 1.7 and 2.6 times the measured."}, "notes": ["BoltzTraP2 interpolated the bands from 476 irreducible k-points. The sums over the Fermi surface are at 300 K, without spin–orbit coupling. The plasma frequency is Drude's, unscreened. All electrons are taken to have one mean free path λ, which isn't calculated. Correlations that make electrons heavier are left out.", "In reality an actinide's 5f bands are much changed by spin–orbit coupling and by correlation, which are left out, so these figures are only a rough guide wherever those bands reach the Fermi level.", "The remaining notes are on the crystal's structure and ground state.", "Few compounds of Pa have been made, so a missing competing phase is likelier than usual.", "DFT can miss strong correlation in the 5f bands of protactinium, so the real states at the Fermi level may be quite different."], "values": {"plasma_frequency_eV": 3.66, "rms_fermi_velocity_1e5_m_per_s": 3.23, "resistivity_times_mean_free_path_1e-16_ohm_m2": 12.9, "lowest_plasma_frequency_eV": 2.75, "highest_plasma_frequency_eV": 4.27, "resistivity_times_mean_free_path_along_best_axis_1e-16_ohm_m2": 9.78, "resistivity_times_mean_free_path_along_worst_axis_1e-16_ohm_m2": 20.4}, "structure": {"cell": {"a": 3.053, "b": 6.44, "c": 8.287}, "sites": [["Pa", "2a", 0, 0, 0], ["Cr", "4j", 0.5, 0, 0.3444], ["B", "4h", 0, 0.1437, 0.5], ["B", "8l", 0, 0.239, 0.3046]], "relaxed_in": "r²SCAN", "starting_structure": "a calculated one, made by putting other elements into a structure from the Materials Project or the Crystallography Open Database and relaxing it with the learned potential PET-OMat"}, "ground_state": {"method": "r²SCAN", "program": "dft", "energy_above_hull_meV_per_atom": 0, "magnetic_order": "none"}, "notes_on_the_results": {"notes": ["The plasma frequency is 4.27 eV along c, 3.78 along a and 2.75 along b, with a root mean square of 3.66. On their own k-mesh, these sums have 0.44 states per eV and atom at the Fermi level.", "The resistivity times λ is 9.78 × 10⁻¹⁶ Ω m² along c, 12.2 along a and 20.4 along b, with a harmonic mean of 12.9."]}, "run_times": {"this_property": ["r²SCAN single point with band energies (9 atoms, 640 k-points, bands at 154 k-points): 8 s on 4 vCPUs (AMD EPYC).", "r²SCAN single point with band energies, 2 runs (9 atoms, 640 k-points): 4 s (bands at 476 k-points) and 8 s (bands at 320 k-points) on 16 vCPUs (AMD EPYC).", "BoltzTraP2, band interpolation and Boltzmann transport, 2 runs (9 atoms, 4 bands): 4 s (154 irreducible k-points) and 4 s (476 irreducible k-points) on 4 vCPUs.", "Together these used 4.3 vCPU-minutes."]}}